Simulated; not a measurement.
{"formula": "HfIrSb", "space_group": "F-43m", "property": "electronic permittivity and Born charges", "method": {"name": "HSE06 perturbation theory, with the ions held, on the structure from r²SCAN", "program": "dft", "known_error": "In our tests of HSE06 on 19 crystals without moments, the electronic permittivity was typically 2% from the measured one, and at worst 35% too low."}, "notes": ["The indices and the reflectance, at normal incidence, hold well below the gap and above the vibrations, and the polarisability is by Clausius and Mossotti's relation.", "The structure's stability wasn't tested in HSE06.", "The values leave out spin–orbit coupling.", "The remaining notes are on the crystal's structure and ground state.", "The gap in r²SCAN is typically 20 to 30% too narrow, by our tests.", "With spin–orbit coupling a gap in r²SCAN is usually too narrow, so it needn't be nearer the real one than the gap without."], "caution": "Some of these results are doubtful; see the notes after them.", "values": {"electronic_permittivity": 13.3, "refractive_index": 3.65, "principal_refractive_indices": [3.65, 3.65, 3.65], "birefringence": 0.0, "reflectance_below_the_gap": 0.325, "electronic_polarisability_Å3_per_formula_unit": 12.0, "electronic_permittivity_tensor": [[13.3, 0, 0], [0, 13.3, 0], [0, 0, 13.3]], "born_charges_e": [{"site": "Hf", "mean": 3.0}, {"site": "Ir", "mean": -5.07}, {"site": "Sb", "mean": 2.07}]}, "structure": {"cell": {"a": 6.299}, "sites": [["Hf", "4a", 0, 0, 0], ["Ir", "4c", 0.25, 0.25, 0.25], ["Sb", "4b", 0.5, 0.5, 0.5]], "relaxed_in": "r²SCAN", "starting_structure": "a calculated one from the Open Quantum Materials Database"}, "ground_state": {"method": "r²SCAN", "program": "dft", "energy_above_hull_meV_per_atom": 0, "magnetic_order": "none"}, "notes_on_the_results": {"notes": ["Where the gap without exact exchange is narrow or closed, as it is here, HSE06's electronic permittivity can be far off."]}, "run_times": {"this_property": ["HSE06 single point (3 atoms, 5×5×5 k-mesh): 7 s on 16 vCPUs (AMD EPYC).", "HSE06 DFPT permittivity and Born charges with their ground state (3 atoms, 5×5×5 k-mesh, 6×6×6 k-mesh for the field's response in a reduced basis, 10×10×10 k-mesh for the sum of the electric susceptibility, 3×3×3 k-mesh for the exact exchange in that response): 85 s on 16 vCPUs (AMD EPYC).", "Together these used 25 vCPU-minutes."]}}